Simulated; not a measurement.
{"property": "core-level binding energies and their shifts (XPS)", "surface": "amorphous SiO₂ with 4.1 OH per nm²", "species": "What this step leaves on the surface.", "step": "Later ligand exchange, on amorphous SiO₂ with 4.1 OH per nm²: first SiH₃Me binds at O–H and loses H as H₂; and in this step the grafted group loses H as H₂ to another O–H", "equation": "O–H* + O–SiH₂Me* → (O)₂SiHMe* + H₂", "notation": "A star marks what is bound to the surface. The atoms before a grafted atom count the surface's hydrogens that its ligands have taken, and it may be bonded to more. Me is methyl.", "molecules": ["SiH₃Me, methylsilane", "H₂, hydrogen"], "structure_from": "r²SCAN+rVV10 in our DFT code relaxed it, after a search with a learned potential. In that functional the step's energy is -0.73 eV, where a negative one is downhill. That doesn't show that the step occurs, and the product may have lower forms.", "series": ["Core levels after a step on amorphous SiO₂ with 4.1 OH per nm²: first SiMeL₃ binds at O–H and loses L as HL; and in this step the grafted group loses L as HL to another O–H, changing the ligand L", "Core levels after a step on amorphous SiO₂ with 4.1 OH per nm²: first a precursor of Si binds at O–H and loses H as H₂; and in this step the grafted group loses H as H₂ to another O–H, changing the rest of the precursor", "Core levels after a step on amorphous SiO₂ with 4.1 OH per nm²: SiH₃Me loses one H after another, the first as it arrives from the gas, changing the number of ligands already lost"], "slab": "The slab was cut from a glass that the learned potential PET-MAD-S 1.6 quenched from the melt, and that r²SCAN+rVV10 relaxed to zero stress. Its lower part is held, and the cut bonds there are capped with H or OH. That potential chose which silanols to condense, and annealed the top, and r²SCAN+rVV10 then chose among several forms. Here its cell has 60 O, 30 Si, 14 H and C in all, on 1.45 nm², which makes 0.69 of the added species per nm². This is one patch of 1.5 nm² of one glass, whose sites differ from each other and from other patches'. It has strained small rings, and hollows about 5 Å deep. The clean face is metastable, as a rearranged form of a slab of 101 atoms lies about 1.6 eV lower in r²SCAN+rVV10.", "definition": "A binding energy is the energy that takes one electron out of that atom's core shell, with the other electrons relaxed and the nuclei held, as in the main line of an X-ray photoelectron spectrum (XPS). It counts from the clean face's vacuum level, with the substrate's own lines held where they are on the clean face, as spectra are aligned in practice. A measured spectrum counts from the sample's Fermi level, and so lies several eV lower, so it's the distances between the lines here, the substrate's included, that compare with one. A shift is this line less the other, so that a positive one is a higher binding energy. Its initial-state part is the change in the depth of the shell's Kohn–Sham level without a hole, and its final-state part is the rest, which is negative where the hole is better screened. Satellites, multiplets and vibrations are left out.", "method": "Plane-wave PAW DFT in VASP 6.6.1, in r²SCAN, HSE06 and PBEsol, all on that one structure, with a cutoff of 450 eV, real-space projectors, Gaussian smearing of 0.05 eV, the Γ point, and the Coulomb kernel cut off across the vacuum. The PAW files are O, Si_GW, H and C. Each energy is the difference of two self-consistent total energies, with and without the hole (ΔSCF). The hole is spherical and has no spin, and the rest of the core is frozen. The runs have no spin. The electron leaves the slab. Our own classical correction turns the thin slab, with a hole in every cell, into a thick solid with one hole. It treats the hole as a charge in a layered dielectric (after Komsa and Pasquarello, Phys. Rev. Lett. 110, 095505, 2013), whose permittivity is the slab's own answer to a field in r²SCAN. With a hole the bands' fillings are held, with few or no empty bands, so VASP's warnings of too few bands and of their order are expected. The energy is minimised until a step gains under 3 meV, or for at most 16 steps (twice, if those still gain over 30), in PBEsol from the ground state's orbitals, and then in each other functional from the last one's. That aims at the state which grows out of the ground state, though where the hole pulls an empty level down, electrons can drift into it. Charges are Bader's, from critic2, and count the hole's own. They're only a rough guide to a shift, since a hole makes its atom's basin swell, and the border between two atoms of one element moves easily. So a species' gain of Bader electrons overstates what the hole draws from the slab, most of all where its atom is bonded to the surface. A bond here is a distance within about 0.4 Å of the sum of two covalent radii. For H that is 0.3 Å, so a line's fragment may be named without an H that bridges to the surface.", "scale": "The calculation gives only differences, so each functional is made to match one measured line of each element, which no shift depends on: Si 2p3/2 at 107.1 eV in SiH4 gas (our estimate from the 107.3 eV that Ozaki et al., 2016 give for Si 2p, which we take for the doublet's centre); C 1s at 290.84 eV in CH4 gas (as given by Wang and Chong, 2025); O 1s at 539.9 eV in H2O gas (as given by Ozaki et al., 2016).", "known_errors": "Our lab check was on OH, water and small molecules on oxides, half of them on TiO₂. r²SCAN missed 14 measured shifts between two lines of one element in one sample by 0.30 eV on average, or 11% of their mean size (HSE06 by 0.31 eV and PBEsol by 0.29 eV), and by 1.1 at most, and had the right sign in 14 of the 14 of 0.2 eV or more. It missed 4 distances between lines of unlike elements by 0.34 eV on average, or 0.16% (HSE06 by 0.26 eV and PBEsol by 0.53 eV), and by 0.5 at most. That met our own marks. It had no case like this one, with such a species on this sort of substrate, so these values' errors may be larger. On the molecules by which we chose the PAW files, r²SCAN's shifts differed on average from those of all-electron PySCF, whose whole core relaxes, by 0.18 eV for Si (7%; 6 molecules; 0.11 eV in the final-state part alone), 0.05 eV for C (1%; 10 molecules; 0.03 eV in the final-state part alone) and 0.03 eV for O (2%; 8 molecules; 0.05 eV in the final-state part alone). In tests on a few insulators and semiconductors, a line moved by 0.03 eV on average and 0.16 at most with the holes twice as far apart, at the same coverage (21 holes, in PBEsol); by 0.03 eV on average and 0.10 at most with a thicker slab (9 holes, in PBEsol); by 0.01 eV on average and 0.08 at most with a finer k-mesh (15 holes, in PBEsol); by 0.03 eV on average and 0.13 at most with a cutoff of 600 eV and exact projectors (9 holes, in r²SCAN). Between our thin slabs of one compound, the distance of the substrate's own lines from each other varies by up to about 0.4 eV (0.7 in SrTiO₃). No shift of a surface species from a free molecule was checked against measurements, and such a one also has the error of the face's vacuum level. The lines are for this coverage, and include the field of the species in the other cells. In three PBEsol tests outside metals, a quarter of the coverage moved a line by 0.14 to 0.37 eV, or 14 to 27% of the species' change to the vacuum level. A line also depends on its structure: bonds 0.02 Å shorter moved one molecule's Hf 4f by 0.22 eV.", "substrate": {"about": "Its own lines are of a hole on one atom near the clean slab's middle, which is only 5 Å under its outermost atoms, moved by their initial-state shifts to the mean of that element's atoms there.", "binding_energy_eV": {"Si 2p3/2": {"r²SCAN": 108.86, "HSE06": 108.91, "PBEsol": 108.59}, "O 1s": {"r²SCAN": 538.2, "HSE06": 538.17, "PBEsol": 538.16}}, "standard_deviation_of_those_atoms'_levels_in_r²SCAN_eV": {"Si": 0.18, "O": 0.16}, "electronic_permittivity_in_the_slab's_middle_in_r²SCAN": 2.3, "change_of_the_vacuum_level_from_the_clean_face's_in_r²SCAN_eV": -0.19}, "lines": [{"line": "Si 2p3/2", "atom": "Si1", "which_is": "Si in CH4Si, bonded to H and C, and to 2 O of the surface", "atoms_like_it_with_itself": 1, "bond_lengths_ang": {"H": [1.48], "C": [1.84], "surface O": [1.64, 1.66]}, "height_over_the_clean_face's_outermost_heavy_atom_ang": 0.2, "binding_energy_eV": {"r²SCAN": 107.92, "HSE06": 107.96, "PBEsol": 107.78}, "shifts": [{"from": "the substrate's own line", "eV": {"r²SCAN": -0.94, "HSE06": -0.95, "PBEsol": -0.81}, "initial-state_part_in_r²SCAN_eV": -0.97, "final-state_part_in_r²SCAN_eV": 0.03}, {"from": "free SiH3Me's Si bonded to 3 H and C", "eV": {"r²SCAN": 1.27, "HSE06": 1.3, "PBEsol": 1.12}, "initial-state_part_in_r²SCAN_eV": 1.94, "final-state_part_in_r²SCAN_eV": -0.67}], "in_r²SCAN": {"bader_charge_without_and_with_the_hole_e": [2.99, 2.58], "species'_gain_of_bader_electrons_with_the_hole": 0.4, "correction_for_the_hole's_images_already_included_eV": 2.4}}, {"line": "C 1s", "atom": "C2", "which_is": "C in CH4Si, bonded to 3 H and Si", "atoms_like_it_with_itself": 1, "bond_lengths_ang": {"H": [1.09, 1.09, 1.09], "Si": [1.84]}, "height_over_the_clean_face's_outermost_heavy_atom_ang": 2.0, "binding_energy_eV": {"r²SCAN": 290.33, "HSE06": 290.37, "PBEsol": 290.35}, "shifts": [{"from": "free SiH3Me's C bonded to 3 H and Si", "eV": {"r²SCAN": -0.1, "HSE06": -0.07, "PBEsol": -0.15}, "initial-state_part_in_r²SCAN_eV": 0.51, "final-state_part_in_r²SCAN_eV": -0.61}], "in_r²SCAN": {"bader_charge_without_and_with_the_hole_e": [-0.78, -1.43], "species'_gain_of_bader_electrons_with_the_hole": 0.12, "correction_for_the_hole's_images_already_included_eV": 2.57}}, {"line": "O 1s", "atom": "O3", "which_is": "surface O bonded to Si, and to Si of the species", "atoms_like_it_with_itself": 2, "bond_lengths_ang": {"Si": [1.62], "species Si": [1.64]}, "height_over_the_clean_face's_outermost_heavy_atom_ang": -0.3, "binding_energy_eV": {"r²SCAN": 538.19, "HSE06": 538.16, "PBEsol": 538.18}, "shifts": [{"from": "the substrate's own line", "eV": {"r²SCAN": -0.02, "HSE06": -0.01, "PBEsol": 0.02}, "initial-state_part_in_r²SCAN_eV": -0.14, "final-state_part_in_r²SCAN_eV": 0.12}], "in_r²SCAN": {"bader_charge_without_and_with_the_hole_e": [-1.62, -0.9], "range_of_the_like_atoms'_initial-state_shifts_from_this_one_eV": [0.0, 0.17], "correction_for_the_hole's_images_already_included_eV": 2.32}}], "agreement_of_the_functionals": {"shifts_whose_sign_they_agree_on": 2, "shifts_whose_sign_they_disagree_on": 0, "other_shifts_within_0.1_eV_of_zero_in_one_or_more": 2, "their_mean_span": "0.11 eV, or 19% of the shifts' mean size"}, "clean_face's_top_atoms'_binding_energies_in_r²SCAN_eV": ["O bonded to H and Si, 0.0 Å deep: 537.80", "O bonded to H and Si, 0.4 Å deep: 538.92", "Si bonded to 4 O, 1.7 Å deep: 108.88", "O bonded to 2 Si, 2.8 Å deep: 538.15"], "structure": {"about": "In Å, with z along the outward normal. The atoms with lines are numbered, and the rest of the species and the slab's nearest atoms follow.", "cell_ang": [[12.048, 0.0, 0.0], [-0.184, 12.041, 0.0], [0.0, 0.0, 23.0]], "atoms": ["Si1 0.00 0.00 0.00", "C2 -0.26 0.17 1.81", "O3 1.28 0.88 -0.52", "H 0.25 -1.40 -0.41", "H 0.62 -0.17 2.36", "H -0.44 1.22 2.08", "H -1.11 -0.42 2.13", "Si 1.34 2.11 -1.56", "O -1.32 0.55 -0.83", "H 1.41 -3.10 -0.08", "O -0.15 2.72 -1.73", "O 2.35 3.26 -0.98", "O 1.87 1.60 -3.03", "H -2.52 -0.84 -0.42", "O 1.44 -3.88 -0.64", "O -1.07 -3.60 -1.55", "O -2.56 -1.79 -0.24", "Si 0.47 -3.91 -1.93", "O 0.87 -2.76 -3.00", "Si -1.56 1.90 -1.70", "Si -2.45 -2.72 -1.54"]}, "run_times": ["the ground state of a slab in VASP, in PBEsol and then r²SCAN and then HSE06, with its answer to a field (105 atoms): 926 s on 16 vCPUs (AMD EPYC).", "a core hole of a slab in VASP, in PBEsol and then r²SCAN and then HSE06, 3 runs (105 atoms): 357 to 674 s each on 16 vCPUs (AMD EPYC, Intel Xeon)."]}